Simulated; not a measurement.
{"formula": "K3Li2HgF8", "space_group": "P-3m1", "property": "relaxed structure and formation energy", "method": {"name": "r²SCAN", "program": "dft", "known_error": "On oxides and halides in our tests, it missed measured formation enthalpies by 0.07 eV per atom and volumes by 1% on average. Its competing phases and elements may have used any of our builds. Put on one zero, their energies agreed within 0.13 meV per atom in nine of ten, but about one magnetic run in fifty ended in another state."}, "notes": ["A learned potential took the relaxation's first steps, and DFT finished it. No distortion of lower symmetry was looked for, except any that an order of spins or orbitals brings, so the crystal may be unstable against one.", "The values with spin–orbit coupling rest on a further run, with no atom moved and the spins started along c. All the others leave it out.", "The hull is built from a list of measured and predicted phases of these elements, in the same method. Most of those were relaxed by a learned potential and then loosely by DFT, which in a few left the potential's cell as it was.", "The states at the Fermi level are averaged over about 0.1 eV.", "A label such as K1 counts that element's sites, in the structure's order.", "The formation energy is relative to bcc K, bcc Li, solid Hg and F₂ molecules.", "Our list of phases has no other structure of this formula, so none was compared.", "Without a U, r²SCAN can turn an insulating oxide or halide with moments into a metal.", "r²SCAN can give a metal moments that are too large, or that the real one lacks, and can choose the wrong order."], "caution": "Some of these results are doubtful; see the notes after them.", "structure": {"cell": {"a": 5.832, "c": 7.503}, "sites": [["K", "1a", 0, 0, 0], ["K", "2d", "1/3", "2/3", 0.3528], ["Li", "2d", "1/3", "2/3", 0.7973], ["Hg", "1b", 0, 0, 0.5], ["F", "2d", "1/3", "2/3", 0.0275], ["F", "6i", 0.1715, 0.8285, 0.6773]], "relaxed_in": "r²SCAN", "before_relaxation": {"source": "a calculated one from the Alexandria database", "space_group": "P-3m1", "cell": {"a": 6.004, "c": 7.627}, "sites": [["K", "1a", 0, 0, 0], ["K", "2d", "1/3", "2/3", 0.3504], ["Li", "2d", "1/3", "2/3", 0.7912], ["Hg", "1b", 0, 0, 0.5], ["F", "2d", "1/3", "2/3", 0.0252], ["F", "6i", 0.1704, 0.8296, 0.6798]]}}, "values": {"formation_energy_eV_per_atom": -2.488, "energy_above_hull_meV_per_atom": 88, "cohesive_energy_eV_per_atom": 3.43, "band_gap_eV": 0.0, "states_at_fermi_level_per_eV_per_atom": 0.59, "unenhanced_sommerfeld_coefficient_mJ_per_K2_per_mol_of_atoms": 1.39, "density_g_per_cm3": 3.64, "volume_Å3_per_atom": 15.78, "magnetic_order": "ferromagnetic", "kind_of_order_is_decided_in_this_method": true, "net_moment_μB_per_formula_unit": 1.0, "formation_energy_with_spin_orbit_eV_per_atom": -2.49, "band_gap_with_spin_orbit_eV": 0.0, "states_at_fermi_level_with_spin_orbit_per_eV_per_atom": 0.6, "dimensions_of_bonding": 3, "is_polar": false, "nearest_neighbours_Å": {"Li–F": 1.73, "Hg–F": 2.18, "K–F": 2.44}, "neighbours": {"K1": "12 F (6 at 2.98 and 6 at 3.37 Å) [distorted KF₁₂ icosahedron]", "K2": "10 F (1 at 2.44 and 9 at 2.93 Å)", "Li": "4 F (1 at 1.73 and 3 at 1.87 Å) [LiF₄ tetrahedron, angles 99 to 119°]", "Hg": "6 F at 2.18 Å [HgF₆ octahedron, angles 87 to 93°]", "F1": "1 Li at 1.73 Å and 4 K (1 at 2.44 and 3 at 3.37 Å)", "F2": "1 Li at 1.87 Å, 1 Hg at 2.18 Å and 4 K (3 at 2.93 and 1 at 2.98 Å)"}, "shortest_distances_of_other_pairs_Å": {"K–Li": 3.33, "K–Hg": 3.54}, "lowest_mixture_of_other_formulas": [{"formula": "K2HgF5", "space_group": "C2/c", "share_of_atoms": 0.571, "formation_energy_eV_per_atom": -2.191, "structure_is_by_analogy": true}, {"formula": "LiF", "space_group": "Fm-3m", "share_of_atoms": 0.286, "formation_energy_eV_per_atom": -3.171, "structure_is_from": "the Materials Project"}, {"formula": "KF", "space_group": "Fm-3m", "share_of_atoms": 0.143, "formation_energy_eV_per_atom": -2.929, "structure_is_from": "the Materials Project"}], "energy_above_that_mixture_meV_per_atom": 88}, "notes_on_the_results": {"notes": ["Through its 4 F, Li shares corners with 3 Hg. Through its 6 F, Hg shares corners with 6 Li. That count leaves out K.", "The Hg ions lie on a symmetry axis and, by a rough count from the net moment, may have their d level partly filled. Uniform strains that split it led to no clearly lower state, but no run started from a Jahn–Teller distortion that alternates from ion to ion. So r²SCAN could have missed a gap that needs such a distortion, or an order of the orbitals or charges.", "Its Fermi level lies less than 0.1 eV below a gap of about 4.4 eV, with 1 hole between them for every 14 atoms."]}, "run_times": {"relaxation_and_ground_state": ["The learned potential PET-MAD, first guess at the structure, which DFT may not use (14 atoms): 16 s on 4 vCPUs (AMD EPYC).", "r²SCAN single point, 8 runs (14 atoms): from 12 s (100 k-points, light settings) to 23 s (72 k-points, spin-polarised, light settings) on 4 vCPUs (Intel Xeon), summing to 2.6 min.", "r²SCAN single point, 7 runs (spin-polarised): from 8 s (28 atoms, 50 k-points, light settings) to 50 s (56 atoms, 48 k-points, light settings) on 16 vCPUs (Intel Xeon), summing to 2.9 min.", "r²SCAN relaxation (14 atoms, 240 k-points, spin-polarised, 5 steps): 18 s on 16 vCPUs (Intel Xeon).", "r²SCAN single point with band energies, 2 runs (14 atoms, 486 k-points, spin-polarised): 19 s (bands at 25 k-points) and 37 s (bands at 117 k-points) on 16 vCPUs (Intel Xeon).", "r²SCAN single point with density of states (14 atoms, 100 k-points, 800-point k-mesh for the density of states, spin-polarised): 17 s on 16 vCPUs (Intel Xeon).", "r²SCAN+SOC single point with density of states (14 atoms, 100 k-points, 800-point k-mesh for the density of states): 41 s on 16 vCPUs (Intel Xeon).", "Together these used 92 vCPU-minutes."]}}